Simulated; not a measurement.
{"formula": "HoRh", "space_group": "Pm-3m", "property": "relaxed structure and ground state", "method": {"name": "PBE", "program": "our DFT code", "in_general": "The crystal is relaxed with density functional theory in our DFT code, a plane-wave PAW code, using PBE, a GGA functional, with spin. DFT starts from a learned potential's guess (PET-MAD or PET-OMat) where that lies near the starting structure, and from the starting structure too where the guess goes far. A few collinear magnetic orders are tried wherever a moment survives, and the relaxation keeps the starting symmetry unless such an order lowers it. All this is at 0 K, for perfectly ordered crystals, without zero-point energy, spin–orbit coupling, a Hubbard U or long-range dispersion forces.", "caveats": ["Holding 4f in the core can leave false steps in formation energy against La and Lu, which keep it in the valence. We haven't measured them in PBE. A frozen 4f shell overstates the lanthanides' contraction. In our r²SCAN tests against measured cells, insulators' volumes were typically 2% too large with Pr or Nd and 1 to 2% too small with Dy to Tm, against 0.5% too large with Y, La or Lu.", "Our PAW files hold the 4f electrons of Ho in the core, as those of a trivalent ion, so its 4f moments and levels are left out unless a method treats that shell by name."]}, "notes": ["Ho is calculated as trivalent, with its 4f electrons held in the core, so their moment and levels are left out. Its PAW file is pslibrary's, regenerated by Quantum ESPRESSO 7.5's atomic code with an added f projector that was set by agreement with VASP.", "Holding 4f in the core can leave false steps in formation energy against La and Lu, which keep it in the valence. We haven't measured them in PBE. A frozen 4f shell overstates the lanthanides' contraction. In our r²SCAN tests against measured cells, insulators' volumes were typically 2% too large with Pr or Nd and 1 to 2% too small with Dy to Tm, against 0.5% too large with Y, La or Lu."], "structure": {"cell": {"a": 3.409}, "sites": [["Ho", "1a", 0, 0, 0], ["Rh", "1b", 0.5, 0.5, 0.5]], "relaxed_in": "PBE", "starting_structure": "a measured one from the Crystallography Open Database", "before_relaxation": {"space_group": "Pm-3m", "cell": {"a": 3.377}, "sites": [["Ho", "1a", 0, 0, 0], ["Rh", "1b", 0.5, 0.5, 0.5]]}}, "values": {"volume_Å3_per_atom": 19.81, "density_g_per_cm3": 11.23, "formation_energy_eV_per_atom": -0.883, "band_gap_eV": 0.0, "magnetic_order_without_4f_moments": "none"}, "measured": ["Measured at an unlisted temperature: a = 3.377 Å (Chamard-Bois et al., Solid State Communications 10, 685, 1972; COD 1523385). The relaxed volume is 2.9% larger."], "notes_on_the_results": {"notes": ["Relaxed HoRh: space group Pm-3m, 2 atoms in the primitive cell, 19.81 Å³ per atom, 11.23 g/cm³", "Neighbours: Ho has 8 Rh at 2.95 Å and 6 Ho at 3.41 Å. Rh has 8 Ho at 2.95 Å and 6 Rh at 3.41 Å.", "Formation energy: −0.883 eV per atom, from hcp Ho (space group P6_3/mmc) and fcc Rh (space group Fm-3m).", "Magnetism: no moments. No lower state came from starting with parallel spins. Ho's 4f moment is left out, since its 4f electrons are held in the core.", "Band gap (PBE): none, so it is a metal. The density of states at the Fermi level, averaged over about 0.1 eV, is 0.46 per eV per atom."]}, "run_times": {"this_calculation": ["Our DFT code, PBE single point, 4 runs (2 atoms): from 1 s (256 k-points, spin-polarised) to 2 s (1,372 k-points, spin-polarised, light settings) on 4 vCPUs, summing to 6 s.", "Our DFT code, PBE relaxation, 2 runs (2 atoms): 6 s (2,916 k-points, 5 steps) and 10 s (5,324 k-points, 4 steps) on 4 vCPUs.", "Our DFT code, PBE single point with band energies (2 atoms, 1,024 k-points, bands at 190 k-points): 2 s on 4 vCPUs (AMD EPYC).", "Together these used 96 vCPU-seconds."]}}